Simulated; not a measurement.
{"formula": "TlSbP2S6", "space_group": "P2_1", "property": "point defect", "of": {"defect": "As on S's site", "site": ["S", "2a", 0.1683, 0.4069, 0.5206]}, "method": {"name": "HSE06 supercell at one k-point, with the atoms held where r²SCAN+rVV10 left them after a search in PBEsol, and corrected for its size", "program": "VASP 6.6.1, with our DFT code for the band gap and the permittivities, and pydefect 0.10.1 for the correction"}, "notes": ["Only the nearest neighbours are listed, so longer bonds may be left out.", "The remaining notes are on the crystal's structure and ground state.", "The gap in r²SCAN+rVV10 is typically 20 to 30% too narrow, by our tests."], "caution": "Some of these results are doubtful; see the notes after them.", "values": {"host_band_gap_eV": 2.63, "stable_charges": null, "transition_levels": [{"charges": "+1/-1", "above_valence_band_eV": null, "below_conduction_band_eV": null}, {"charges": "-1/-3", "above_valence_band_eV": 2.37, "below_conduction_band_eV": 0.26}]}, "structure": {"cell": {"a": 6.592, "b": 7.667, "c": 9.597, "beta": 91.13}, "sites": [["Tl", "2a", 0.1898, 0, 0.006], ["Sb", "2a", 0.3159, 0.7119, 0.4834], ["P", "2a", 0.1939, 0.2917, 0.3259], ["P", "2a", 0.3002, 0.5106, 0.1916], ["S", "2a", 0.0707, 0.7062, 0.7529], ["S", "2a", 0.0897, 0.6964, 0.2291], ["S", "2a", 0.1683, 0.4069, 0.5206], ["S", "2a", 0.3309, 0.4247, 0.0003], ["S", "2a", 0.4123, 0.1014, 0.3245], ["S", "2a", 0.441, 0.0863, 0.6991]], "relaxed_in": "r²SCAN+rVV10", "starting_structure": "a calculated one from the Materials Project"}, "ground_state": {"method": "r²SCAN+rVV10", "program": "our DFT code", "energy_above_hull_meV_per_atom": 0, "magnetic_order": "none"}, "notes_on_the_results": {"notes": ["Charges from +1 to −3 were calculated, in a supercell of 60 atoms whose images lie 10.1 Å apart. There, at one mean-value k-point, away from Γ, VASP relaxed 18 defect structures with PBEsol, and then, with r²SCAN+rVV10, the best at each charge that the defect held. A relaxation stops, often at its first step in the second functional, once it is predicted to gain under 4 meV more in the first or 8 meV in the second, and that gain is counted. One that runs out of steps may have up to 50 meV left. The size correction (after Kumagai and Oba) uses a static permittivity of 13 to 24 by axis. Of three sites it is on the one that is lowest at a charge of −1, by 0.59 and 1.07 eV in PBEsol. Its other charges were started only there, and on another site its levels may differ. Of the six sites that S has, only three were calculated.", "VASP then ran HSE06 on five of the defect's structures and on the perfect cell, with the atoms held. Those are the states that were stable in r²SCAN or might become so, and the hybrid hasn't tested any other charge. The valence-band top is the perfect cell's highest level, moved by r²SCAN's step from its k-point to the true top, and the gap of 2.6 eV is HSE06's by our DFT code. These values leave out spin–orbit coupling, which narrows the ground state's gap by 0.06 eV.", "As the Fermi level rises through the gap, the defect's charge seems to go from +1 to −1, then −3. (+1/−1) isn't settled: at a charge of 0, its hole might trap itself in so polar a crystal, and no distortion that would trap it was calculated. Whatever that state's energy, the charges +1 and −1 cross 0.64 eV above the valence-band top and 2.00 eV below the conduction-band bottom, so the acceptor level is at least that deep. The charge of +1 may not be stable at all, since the state at a charge of 0 may lie lower. (−1/−3) lies 2.37 eV above the valence-band top and 0.26 eV below the conduction-band bottom. It takes more than one electron at once, but there the charge −2 lies 0.05 eV higher, so near that a negative U isn't shown.", "Counting from the valence-band top, the study from r²SCAN+rVV10's energies, in the same gap, has (+1/−1) unsettled at 0.59 eV; (−1/−2) at 2.26 eV; (−2/−3) at 2.28 eV. Not all of that study's levels are settled.", "At a charge of −1, it has 1 P at 2.28 Å and 1 Sb at 2.68 Å, where S had 1 P at 2.08 Å and 1 Sb at 2.56 Å, and lies 0.3 Å off the site. At a charge of −3, it has 1 P at 2.31 Å and 1 Sb at 2.71 Å, where S had 1 P at 2.08 Å and 1 Sb at 2.56 Å, and lies 0.3 Å off the site, and one Sb atom has moved 0.9 Å towards the defect's site. At a charge of +1, it has 1 P at 2.38 Å, 1 S at 2.49 Å and 1 Sb at 2.73 Å, where S had 1 P at 2.08 Å and 1 Sb at 2.56 Å, and lies 0.4 Å off the site.", "That near the conduction-band bottom, and at so high a charge, (−1/−3) may not lie in the gap at all, given the error of the correction for the cell's size.", "In the study in r²SCAN, the last electron at a charge of −3 is bound hardly more deeply, if at all, than one that traps itself in the perfect crystal, which gains 0.40 eV with its self-interaction avoided. So it may belong or pass to the host, and that charge may not be stable. In such a compound of Tl, HSE06's gap may be too wide as well as too narrow, and the levels' depths err with it."], "on_the_method": {"known_error": "Only two deep acceptors' levels were checked, which were 0.06 and 0.13 eV deeper than measured."}}, "run_times": {"this_property": ["Our DFT code, r²SCAN single point (20 atoms, 24 k-points): 18 s on 4 vCPUs (AMD EPYC).", "Our DFT code, r²SCAN single point (20 atoms, 80 k-points): 13 s on 16 vCPUs (AMD EPYC).", "Our DFT code, r²SCAN single point with band energies, 3 runs (20 atoms, 24 k-points): from 12 s (bands at 20 k-points) to 23 s (bands at 74 k-points) on 16 vCPUs (AMD EPYC), summing to 51 s.", "Our DFT code, HSE06 single point with band energies (20 atoms, 24 k-points, bands at 3 k-points): 1.8 min on 32 vCPUs (Intel Xeon).", "Our DFT code, r²SCAN single point with band energies (20 atoms, 36 k-points, bands at 4 k-points): 36 s on 4 vCPUs (Intel Xeon).", "Our DFT code, r²SCAN DFPT Γ-point phonons, permittivity and Born charges with their ground state (20 atoms, 36 k-points, further k-points of its own for the field's response): 67 s on 16 vCPUs (AMD EPYC).", "pydefect, finite-size charge corrections, 58 runs: 1 to 5 s each on 4 vCPUs (AMD EPYC), summing to 2.1 min.", "Its runs, timed or not, include those on the perfect crystal, and the semilocal search for the defect's structures."]}}